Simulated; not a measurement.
{"formula": "Mg2SCl2", "space_group": "P-3m1", "property": "orbital make-up of the electronic states", "method": {"name": "r²SCAN+rVV10, with Löwdin's projections of the states", "program": "our DFT code", "known_error": "In our tests on 61 crystals, our DFT code and VASP agreed within 0.05 eV on a centre and 1 point on a share nine times in ten, but another choice of orbitals often changes a share by 10 to 60% of itself, and typically moves a centre by 0.1 eV, or by 0.3 for an early metal's d and 0.7 for a metal's p."}, "notes": ["Our DFT code projects the states on free atoms' orbitals, made orthogonal by Löwdin's method, and our own script averages over energy, so counts and shares are approximate.", "A shell's centre is the mean energy of the middle 80% of its filled states, over all its element's atoms, and its marks are the means around their 10% and 90% points. Its count includes its share of the bonds, so a formally empty shell has one too.", "Energies are from the valence-band top, and states are counted down to −17 eV. A shell may have gaps between its marks, so its centre is a mean and needn't be a level. Weight in a distant band can pull a mark far out, and the centre too.", "The shares of the highest filled and the lowest empty state are means over any states that are degenerate with them. Those within 0.3 eV can differ, since a flatter band nearby can outweigh that state.", "The remaining notes are on the crystal's structure and ground state.", "The gap in r²SCAN+rVV10 is typically 20 to 30% too narrow, by our tests."], "caution": "Some of these results are doubtful; see the notes after them.", "values": {"filled_shells": {"S 3p": {"electrons_per_atom": 5.5, "centre_eV": -1.81, "lower_mark_eV": -4.1, "upper_mark_eV": -0.5}, "Cl 3p": {"electrons_per_atom": 5.7, "centre_eV": -2.81, "lower_mark_eV": -4.1, "upper_mark_eV": -1.6}}, "shares_within_0.3_eV_of_the_valence_band_top_percent": {"S 3p": 95, "Cl 3p": 3, "the rest": 2}, "shares_within_0.3_eV_of_the_conduction_band_bottom_percent": {"Cl 3p": 7, "S 3p": 1, "the rest": 92}, "shares_of_the_highest_filled_state_percent": {"S 3p": 96, "Cl 3p": 2, "the rest": 1}, "shares_of_the_lowest_empty_state_percent": {"Cl 3p": 7, "the rest": 93}}, "structure": {"cell": {"a": 3.647, "c": 8.812}, "sites": [["Mg", "2d", "1/3", "2/3", 0.1712], ["S", "1a", 0, 0, 0], ["Cl", "2d", "1/3", "2/3", 0.6751]], "relaxed_in": "r²SCAN+rVV10", "starting_structure": "a calculated one from the Alexandria database"}, "ground_state": {"method": "r²SCAN+rVV10", "program": "our DFT code", "energy_above_hull_meV_per_atom": 3, "magnetic_order": "none"}, "notes_on_the_results": {"notes": ["The rest of the states lies in shells that aren't named, such as most elements' outer s, or in no orbital, as between the atoms. At the conduction-band bottom it is so large that the named shells are a poor description. Most metals' empty p shells aren't projected on, so their neighbours' counts and shares take in part of that weight."]}, "run_times": {"this_property": ["Our DFT code, r²SCAN+rVV10 single point with density of states (5 atoms, 192 k-points, 2,268-point k-mesh for the density of states): 4 s on 16 vCPUs (Intel Xeon)."]}}